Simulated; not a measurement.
{"formula": "SrCu12", "space_group": "I4/mmm", "property": "optical response and colour of a metal", "method": {"name": "r²SCAN", "program": "dft", "known_error": "In our tests on 21 metals, its reflectance near 633 nm missed the measured one by 4 percentage points in the median, but by 19 to 28 in copper, TiN and AuAl₂, and in an earlier test by 38 in VN."}, "notes": ["The spectrum is that of independent particles, without local fields or spin–orbit coupling. The free electrons' damping isn't calculated, but taken as 0.1 eV. The transitions between bands are smeared by 0.1 eV, and their lifetimes, which would smooth peaks and dips, are left out.", "A reflectance is a flat surface's at normal incidence, and the colour is that of its mirror reflection in daylight. They and ε are means over polarisations. The film is free-standing and has that mean ε, and the sunlight is AM1.5G. The sphere is far smaller than the wavelength, and a value for a range is a mean over photon energy.", "r²SCAN puts the filled d bands of Cu too high, so any transitions from them begin too low, in a true metal by some tenths of an eV.", "The lowest plasmon is taken as the first energy at which ε₁ rises through zero with an ε₂ under 2, or under 5 if that zero is sharp. The strongest peak of energy loss can lie far higher."], "structure": {"cell": {"a": 8.518, "c": 4.808}, "sites": [["Sr", "2a", 0, 0, 0], ["Cu", "8f", 0.25, 0.25, 0.25], ["Cu", "8i", 0.3579, 0, 0], ["Cu", "8j", 0.2608, 0.5, 0]], "relaxed_in": "r²SCAN", "starting_structure": "a calculated one from the Alexandria database"}, "values": {"unscreened_plasma_energy_of_free_electrons_eV": 5.35, "least_unscreened_plasma_energy_over_polarisations_eV": 4.65, "polarisation_of_plasmon_and_onset": "across c", "lowest_plasmon_eV": 7.73, "interband_onset_eV": null, "reflectance_percent": {"450 nm": 56, "550 nm": 61, "633 nm": 68, "650 nm": 69}, "permittivity_at_633_nm": {"ε1": -10, "ε2": 11}, "interband_ε2": {"0.5 eV": 122, "0.75 eV": 75, "1 eV": 45, "1.25 eV": 25, "1.5 eV": 12, "2 eV": 11, "3 eV": 9.0, "5 eV": 4.2}, "plasmonic_quality_−ε1/ε2_at_633_nm": 0.91, "colour_CIELAB": {"L*": 83, "a*": 3, "b*": 5, "C*": 6}, "sunlight_absorbed_by_an_opaque_piece_percent": 27, "daylight_through_a_10_nm_film_percent": 34, "width_of_hyperbolic_range_eV": 0.0, "absorption_of_a_small_sphere_in_water_um2_per_um3": {"400 to 700 nm": 23, "700 to 1350 nm": 3.0}, "mean_interband_ε2_from_800_to_2500_nm": 50}, "ground_state": {"method": "r²SCAN", "program": "dft", "energy_above_hull_meV_per_atom": 38, "magnetic_order": "none"}, "notes_on_the_results": {"notes": ["The free electrons' plasma energy is 5.35 eV (5.7 across c and 4.7 along c). The plasmon is given for light polarised across c, where the crystal conducts best. With the transitions between bands, the lowest plasmon lies at 7.73 eV, where that polarisation's ε₁ rises through zero and ε₂, with the free electrons' part, is 1.8. By axis, the lowest plasmons are: 7.73 eV across c and none under 8 eV along c.", "For light polarised across c, the ε₂ of the transitions between bands is already over 1 at 0.3 eV, the lowest energy that is looked at, so no onset is given. A clear window, in which it stays under 1 just above the plasmon, is looked for only where the plasmon lies under 5 eV.", "At 633 nm, depending on the polarisation, it reflects 70% across c and 63% along c, a contrast of 7 points.", "The absorption of a small sphere of it in water has no strong, clear peak between 0.5 and 5 eV, but rises to 112 μm² per μm³ by 5 eV. The sphere's plasmon needs ε₁ near −3.5 and a small ε₂.", "From 7.74 eV to 8 eV, the highest that is looked at, ε₁ is negative for one polarisation and positive for another. But to count as hyperbolic it has to be larger in size than ε₂ in both, and no such range is 0.05 eV wide. Within that stretch it comes nearest at 7.91 eV, where ε is 0.28 + 1.8i across c and −0.31 + 1.9i along c."]}, "run_times": {"this_property": ["r²SCAN single point with independent-particle optics (13 atoms, 360 k-points, 181 bands, k·p interpolation between the k-points): 95 s on 4 vCPUs (AMD EPYC)."]}}